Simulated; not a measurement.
{"formula": "SrCaZnSbAs", "space_group": "Cmc2_1", "property": "infrared spectrum", "method": {"name": "r²SCAN+rVV10, from the harmonic vibrations at Γ and the Born charges, with the response to a field in r²SCAN", "program": "dft", "known_error": "In our tests of r²SCAN on 200 measured infrared and Raman lines of 41 crystals, half of the frequencies were within 1.6% and nine in ten within 7%, soft ones worst, but no intensity was compared with a measurement."}, "notes": ["By symmetry, the optical modes are 5A2, seen in Raman spectra alone; and 9A1 + 4B1 + 9B2, seen in both Raman and infrared spectra.", "Only a few kinds of bond are examined in naming a mode's motion, so it may also stretch others.", "The lines are at their harmonic, transverse frequencies. Stability away from Γ wasn't calculated. Intensities are areas, averaged over directions and for a mole of the formula as it's written. A relative one has the largest as 100, and is null where symmetry forbids the line. Brackets give the direction of the field that is absorbed. Only the main shares of the kinetic energy are given.", "The values leave out spin–orbit coupling.", "The remaining notes are on the crystal's structure and ground state.", "Without spin–orbit coupling, a narrow gap in r²SCAN+rVV10 of a compound of Sb, Te, Hg or Tl can be too wide as well as too narrow.", "With spin–orbit coupling a gap in r²SCAN+rVV10 is usually too narrow, so it needn't be nearer the real one than the gap without."], "values": {"infrared_active_lines": 22, "strongest_line_cm-1": 179, "its_intensity_km_per_mol": 320, "total_intensity_km_per_mol": 1260, "highest_polar_longitudinal_frequency_cm-1": 255, "lines": [{"frequency_cm-1": 67, "symmetry": "A2", "relative_intensity": null, "raman_active": true, "kinetic_energy": "Sb 44%, Sr 40%"}, {"frequency_cm-1": 69, "symmetry": "A1 (∥ c)", "relative_intensity": 0, "raman_active": true, "kinetic_energy": "Zn 61%, Sr 19%"}, {"frequency_cm-1": 70, "symmetry": "B2 (∥ b)", "relative_intensity": 2, "raman_active": true, "kinetic_energy": "Sb 56%, Sr 29%"}, {"frequency_cm-1": 85, "symmetry": "A1 (∥ c)", "relative_intensity": 6, "raman_active": true, "kinetic_energy": "Sr 50%, Sb 20%, Zn 17%"}, {"frequency_cm-1": 91, "symmetry": "A1 (∥ c)", "relative_intensity": 16, "raman_active": true, "kinetic_energy": "Sb 42%, Sr 27%"}, {"frequency_cm-1": 92, "symmetry": "B1 (∥ a)", "relative_intensity": 7, "raman_active": true, "kinetic_energy": "Sr 72%"}, {"frequency_cm-1": 94, "symmetry": "A2", "relative_intensity": null, "raman_active": true, "kinetic_energy": "Sr 51%, Sb 21%, Zn 18%"}, {"frequency_cm-1": 95, "symmetry": "B2 (∥ b)", "relative_intensity": 0, "raman_active": true, "kinetic_energy": "Zn 76%"}, {"frequency_cm-1": 108, "symmetry": "A1 (∥ c)", "relative_intensity": 2, "raman_active": true, "kinetic_energy": "As 32%, Ca 23%, Sr 15%"}, {"frequency_cm-1": 109, "symmetry": "B1 (∥ a)", "relative_intensity": 0, "raman_active": true, "kinetic_energy": "Sb 40%, As 38%"}, {"frequency_cm-1": 111, "symmetry": "B2 (∥ b)", "relative_intensity": 1, "raman_active": true, "kinetic_energy": "Sr 59%, Sb 28%"}, {"frequency_cm-1": 128, "symmetry": "A1 (∥ c)", "relative_intensity": 2, "raman_active": true, "kinetic_energy": "Sr 43%, Sb 36%"}, {"frequency_cm-1": 130, "symmetry": "B2 (∥ b)", "relative_intensity": 67, "raman_active": true, "kinetic_energy": "Sr 68%, Sb 18%"}, {"frequency_cm-1": 141, "symmetry": "B2 (∥ b)", "relative_intensity": 2, "raman_active": true, "kinetic_energy": "As 59%, Sb 36%"}, {"frequency_cm-1": 144, "symmetry": "A2", "relative_intensity": null, "raman_active": true, "kinetic_energy": "As 80%"}, {"frequency_cm-1": 146, "symmetry": "A1 (∥ c)", "relative_intensity": 15, "raman_active": true, "kinetic_energy": "As 34%, Zn 29%, Sb 19%"}, {"frequency_cm-1": 155, "symmetry": "A1 (∥ c)", "relative_intensity": 27, "raman_active": true, "kinetic_energy": "As 49%, Zn 17%, Sr 16%"}, {"frequency_cm-1": 162, "symmetry": "B2 (∥ b)", "relative_intensity": 24, "raman_active": true, "kinetic_energy": "Zn 52%, As 25%, Sb 20%"}, {"frequency_cm-1": 165, "symmetry": "A2", "relative_intensity": null, "raman_active": true, "kinetic_energy": "Ca 53%, Zn 18%, Sb 17%"}, {"frequency_cm-1": 175, "symmetry": "B2 (∥ b)", "relative_intensity": 12, "raman_active": true, "kinetic_energy": "As 71%, Zn 25%", "motion": "stretches Zn–As"}, {"frequency_cm-1": 179, "symmetry": "B1 (∥ a)", "relative_intensity": 100, "raman_active": true, "kinetic_energy": "Zn 52%, Sb 25%, As 15%", "motion": "stretches Zn–Sb"}, {"frequency_cm-1": 187, "symmetry": "A1 (∥ c)", "relative_intensity": 52, "raman_active": true, "kinetic_energy": "Ca 62%, As 24%"}, {"frequency_cm-1": 195, "symmetry": "A2", "relative_intensity": null, "raman_active": true, "kinetic_energy": "Zn 50%, Ca 34%", "motion": "stretches Zn–Sb"}, {"frequency_cm-1": 205, "symmetry": "A1 (∥ c)", "relative_intensity": 2, "raman_active": true, "kinetic_energy": "Ca 58%, Zn 23%"}, {"frequency_cm-1": 211, "symmetry": "B2 (∥ b)", "relative_intensity": 20, "raman_active": true, "kinetic_energy": "Ca 84%"}, {"frequency_cm-1": 212, "symmetry": "B1 (∥ a)", "relative_intensity": 35, "raman_active": true, "kinetic_energy": "Ca 61%, As 20%, Zn 16%"}, {"frequency_cm-1": 255, "symmetry": "B2 (∥ b)", "relative_intensity": 0, "raman_active": true, "kinetic_energy": "Ca 93%"}]}, "structure": {"cell": {"a": 4.406, "b": 17.424, "c": 6.981}, "sites": [["Sr", "4a", 0, 0.1928, 0], ["Ca", "4a", 0, 0.0167, 0.2731], ["Zn", "4a", 0, 0.4113, 0.1219], ["Sb", "4a", 0, 0.165, 0.516], ["As", "4a", 0, 0.4427, 0.4902]], "relaxed_in": "r²SCAN+rVV10", "starting_structure": "a calculated one from the Open Quantum Materials Database"}, "ground_state": {"method": "r²SCAN+rVV10", "program": "dft", "energy_above_hull_meV_per_atom": 0, "magnetic_order": "none"}, "notes_on_the_results": {"notes": ["The Born charges, as means over directions and each element's atoms, are 2.56 for Sr, 1.99 for Ca, 1.59 for Zn, −2.94 for Sb and −3.20 for As. A line's dipole needn't follow from the mean Born charges, since their principal values run from 2.05 to 3.42 for Sr and from 1.43 to 2.35 for Ca."]}, "run_times": {"this_property": ["r²SCAN+rVV10 finite-difference Γ-point phonons with their ground state (10 atoms, 120 k-points): 2.1 min on 16 vCPUs (AMD EPYC).", "r²SCAN DFPT permittivity and Born charges with their ground state (10 atoms, 120 k-points, 420-point k-mesh for the density and further k-points of its own for the field's response): 81 s on 16 vCPUs (AMD EPYC).", "Together these used 55 vCPU-minutes."]}}